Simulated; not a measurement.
{"formula": "MnPt3Ga2", "space_group": "C2/m", "property": "orbital make-up of the electronic states", "method": {"name": "r²SCAN, with Löwdin's projections of the states", "program": "our DFT code", "known_error": "In our tests on 61 crystals, our DFT code and VASP agreed within 0.05 eV on a centre and 1 point on a share nine times in ten, but another choice of orbitals often changes a share by 10 to 60% of itself, and typically moves a centre by 0.1 eV, or by 0.3 for an early metal's d and 0.7 for a metal's p."}, "notes": ["Our DFT code projects the states on free atoms' orbitals, made orthogonal by Löwdin's method, and our own script averages over energy, so counts and shares are approximate.", "A shell's centre is the mean energy of the middle 80% of its filled states, over all its element's atoms, and its marks are the means around their 10% and 90% points. Its count includes its share of the bonds, so a formally empty shell has one too.", "Energies are from the Fermi level, and states are counted down to −12 eV, or −17 for Ga 4s and Ga 4p. A shell may have gaps between its marks, so its centre is a mean and needn't be a level. Weight in a distant band can pull a mark far out, and the centre too.", "Densities of states are of both spins, and are converged to about 5%, except beside narrow peaks and in dips. Those at the Fermi level are averaged over about 0.1 eV, so beside a steep edge they take in its tail.", "The rest of the states lies in shells that aren't named, such as most elements' outer s, or in no orbital, as between the atoms. Most metals' empty p shells aren't projected on, so their neighbours' counts and shares take in part of that weight.", "These states are calculated without spin–orbit coupling, which would split Pt 5d.", "The remaining notes are on the crystal's structure and ground state.", "r²SCAN can give a metal moments that are too large, or that the real one lacks, and can choose the wrong order."], "structure": {"cell": {"a": 8.348, "b": 4.055, "c": 10.788, "beta": 104.26}, "sites": [["Mn", "4i", 0.3334, 0, 0.3322], ["Pt", "4i", 0.0057, 0, 0.7494], ["Pt", "4i", 0.3313, 0, 0.5837], ["Pt", "4i", 0.3523, 0, 0.0718], ["Ga", "2a", 0, 0, 0], ["Ga", "2c", 0, 0, 0.5], ["Ga", "4i", 0.3267, 0, 0.8243]], "relaxed_in": "r²SCAN", "starting_structure": "a calculated one from the Alexandria database"}, "values": {"filled_shells": {"Mn 3d": {"electrons_per_atom": 5.5, "centre_eV": -3.35, "lower_mark_eV": -5.6, "upper_mark_eV": -1.5}, "Pt 5d": {"electrons_per_atom": 9.0, "centre_eV": -4.17, "lower_mark_eV": -6.4, "upper_mark_eV": -2.1}, "Ga 4s": {"electrons_per_atom": 1.1, "centre_eV": -8.0, "lower_mark_eV": -10.7, "upper_mark_eV": -2.3}, "Ga 4p": {"electrons_per_atom": 2.3, "centre_eV": -4.98, "lower_mark_eV": -8.8, "upper_mark_eV": -1.2}}, "states_at_the_fermi_level_per_eV_per_atom": 0.21, "mean_states_per_eV_per_atom_in_ranges_from_the_fermi_level": {"−1.5 to 0 eV": 0.3, "−0.3 to 0 eV": 0.2, "0 to 0.3 eV": 0.29, "0 to 1.5 eV": 0.45}, "shares_at_the_fermi_level_percent": {"Pt 5d": 36, "Ga 4p": 28, "Mn 3d": 15, "Ga 4s": 6, "the rest": 15}, "states_at_the_fermi_level_per_eV_per_atom_of_its_element": {"Mn 3d": 0.19, "Pt 5d": 0.15, "Ga 4s": 0.039, "Ga 4p": 0.18}}, "ground_state": {"method": "r²SCAN", "program": "our DFT code", "energy_above_hull_meV_per_atom": 81, "magnetic_order": "antiferromagnetic"}, "repeats": [{"of": "the analysis of the shells", "report": ["Our own script projected VASP's r²SCAN states of our DFT code's structure on free atoms' orbitals, made orthogonal by Löwdin's method, so counts and shares are approximate.", "Filled states per atom, of the shells that this analysis covers, with their centre, and in brackets their mean energies around the 10% and the 90% mark: Mn 3d, 5.5 electrons at −3.36 eV (−5.57 to −1.47); Pt 5d, 9.0 electrons at −4.17 eV (−6.39 to −2.13); Ga 4s, 1.1 electrons at −7.96 eV (−10.66 to −2.26); Ga 4p, 2.4 electrons at −4.96 eV (−8.74 to −1.15).", "Energies are from the Fermi level, and states are counted down to −12 eV, or −17 for Ga 4s and Ga 4p. A shell may have gaps between its marks, and a little weight in a distant band can pull either one far out."]}, {"of": "the analysis of the Fermi level", "report": ["Our own script projected VASP's r²SCAN states of our DFT code's structure on free atoms' orbitals, made orthogonal by Löwdin's method, so counts and shares are approximate.", "States at the Fermi level, per eV and per atom of each element: Mn 3d 0.192, Pt 5d 0.158, Ga 4s 0.041 and Ga 4p 0.185. So the states there are 15% Mn 3d, 36% Pt 5d, 6% Ga 4s, 28% Ga 4p and 14% in other orbitals.", "All the states, of both spins, per eV and atom: 0.217 at the Fermi level. Below it they average 0.204 over 0.3 eV and 0.294 over 1.5 eV, and above it 0.292 and 0.451.", "Within 1.5 eV of the Fermi level, and averaged over about 0.1 eV, that density is highest (0.59) at +0.70 eV. It is lowest (0.20) at −0.20 eV."]}], "notes_on_the_results": {"notes": ["Within 1.5 eV of the Fermi level the density of states, per eV and atom and averaged over about 0.1 eV, is highest (0.59) at +0.70 eV. Within 1.5 eV of the Fermi level it is lowest (0.20) at −0.20 eV."]}, "run_times": {"this_property": ["Our DFT code, r²SCAN single point with density of states (24 atoms, 10×10×10 k-mesh, 18×18×18 k-mesh for the density of states, spin-polarised): 12 min on 32 vCPUs (Intel Xeon)."]}}